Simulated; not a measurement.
{"formula": "Sr2Ni4Sb3As", "space_group": "P-4m2", "property": "orbital make-up of the electronic states", "method": {"name": "r²SCAN, with Löwdin's projections of the states", "program": "our DFT code", "known_error": "In our tests on 61 crystals, our DFT code and VASP agreed within 0.05 eV on a centre and 1 point on a share nine times in ten, but another choice of orbitals often changes a share by 10 to 60% of itself, and typically moves a centre by 0.1 eV, or by 0.3 for an early metal's d and 0.7 for a metal's p."}, "notes": ["Our DFT code projects the states on free atoms' orbitals, made orthogonal by Löwdin's method, and our own script averages over energy, so counts and shares are approximate.", "A shell's centre is the mean energy of the middle 80% of its filled states, over all its element's atoms, and its marks are the means around their 10% and 90% points. Its count includes its share of the bonds, so a formally empty shell has one too.", "Energies are from the Fermi level, and states are counted down to −12 eV, or −17 for Sb 5s, Sb 5p, As 4s and As 4p. A shell may have gaps between its marks, so its centre is a mean and needn't be a level. Weight in a distant band can pull a mark far out, and the centre too.", "Densities of states are of both spins, and are converged to about 5%, except beside narrow peaks and in dips. Those at the Fermi level are averaged over about 0.1 eV, so beside a steep edge they take in its tail.", "The rest of the states lies in shells that aren't named, such as most elements' outer s, or in no orbital, as between the atoms. Most metals' empty p shells aren't projected on, so their neighbours' counts and shares take in part of that weight.", "The empty d shell of Sr is projected on for the shares, and not for the counts.", "The d shell of Sr is wide enough to take in part of the neighbours' states, so its weight at the Fermi level can be too high.", "These states are calculated without spin–orbit coupling, which would split Sb 5p."], "structure": {"cell": {"a": 4.442, "c": 10.065}, "sites": [["Sr", "2g", 0, 0.5, 0.2505], ["Ni", "1a", 0, 0, 0], ["Ni", "1b", 0.5, 0.5, 0], ["Ni", "2g", 0, 0.5, 0.6142], ["Sb", "1c", 0.5, 0.5, 0.5], ["Sb", "2g", 0, 0.5, 0.8719], ["As", "1d", 0, 0, 0.5]], "relaxed_in": "r²SCAN", "starting_structure": "a calculated one from the Alexandria database"}, "values": {"filled_shells": {"Ni 3d": {"electrons_per_atom": 9.0, "centre_eV": -1.77, "lower_mark_eV": -3.3, "upper_mark_eV": -0.7}, "Sb 5s": {"electrons_per_atom": 1.7, "centre_eV": -9.9, "lower_mark_eV": -10.9, "upper_mark_eV": -6.0}, "Sb 5p": {"electrons_per_atom": 3.9, "centre_eV": -3.42, "lower_mark_eV": -5.3, "upper_mark_eV": -0.8}, "As 4s": {"electrons_per_atom": 1.8, "centre_eV": -11.23, "lower_mark_eV": -12.7, "upper_mark_eV": -5.2}, "As 4p": {"electrons_per_atom": 3.9, "centre_eV": -3.71, "lower_mark_eV": -6.6, "upper_mark_eV": -1.0}}, "states_at_the_fermi_level_per_eV_per_atom": 0.58, "mean_states_per_eV_per_atom_in_ranges_from_the_fermi_level": {"−1.5 to 0 eV": 1.1, "−0.3 to 0 eV": 0.67, "0 to 0.3 eV": 0.49, "0 to 1.5 eV": 0.36}, "shares_at_the_fermi_level_percent": {"Ni 3d": 49, "Sb 5p": 23, "Sr 4d": 12, "As 4p": 6, "Sb 5s": 2, "As 4s": 1, "the rest": 6}, "states_at_the_fermi_level_per_eV_per_atom_of_its_element": {"Sr 4d": 0.36, "Ni 3d": 0.71, "Sb 5s": 0.039, "Sb 5p": 0.44, "As 4s": 0.084, "As 4p": 0.34}}, "ground_state": {"method": "r²SCAN", "program": "our DFT code", "energy_above_hull_meV_per_atom": 32, "magnetic_order": "none"}, "notes_on_the_results": {"notes": ["Within 1.5 eV of the Fermi level the density of states, per eV and atom and averaged over about 0.1 eV, is highest (2.47) at the lower end of that range. Within 1.5 eV of the Fermi level it is lowest (0.20) at the upper end of that range."]}, "run_times": {"this_property": ["Our DFT code, r²SCAN single point with density of states, 2 runs (10 atoms, 256 k-points, 1,575-point k-mesh for the density of states): 39 to 45 s each on 16 vCPUs (AMD EPYC).", "Of these, the runs added for the analysis of the shells (methods run: r²SCAN) used 12 vCPU-minutes.", "Of these, the runs added for the analysis of the Fermi level (methods run: r²SCAN) used 10 vCPU-minutes.", "A calculation may also rest on runs that weren't added for it."]}}